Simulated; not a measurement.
{"formula": "MoMnRhSi", "space_group": "F-43m", "property": "Bader charges", "method": {"name": "r²SCAN, with Bader's analysis of the density", "program": "our DFT code", "known_error": "In our tests on over 100 crystals, our DFT code's and VASP's mean charges of an element differed by 0.01 e in the median, and by about 0.3 e at most, in perchlorates, where our DFT code's match a calculation with all the electrons."}, "notes": ["A Bader charge is not an oxidation state: in a salt it's usually smaller, and in an alloy it also counts how the atoms share the space.", "Our own script averages the atoms' charges, and gives any maximum of the density on a bond between two like atoms of a non-metal or metalloid to those atoms.", "Electrons between the atoms, as in an electride, count as an atom's unless the density has a maximum there.", "The remaining notes are on the crystal's structure and ground state.", "r²SCAN can give a metal moments that are too large, or that the real one lacks, and can choose the wrong order."], "structure": {"cell": {"a": 5.982}, "sites": [["Mo", "4a", 0, 0, 0], ["Mn", "4c", 0.25, 0.25, 0.25], ["Rh", "4b", 0.5, 0.5, 0.5], ["Si", "4d", 0.75, 0.75, 0.75]], "relaxed_in": "r²SCAN", "starting_structure": "a calculated one from the Alexandria database"}, "values": {"mean_charges_e": {"Mo": 0.21, "Mn": 0.6, "Rh": -0.88, "Si": 0.07}, "mean_basin_volumes_Å3": {"Mo": 14.7, "Mn": 10.0, "Rh": 16.3, "Si": 12.5}}, "ground_state": {"method": "r²SCAN", "program": "our DFT code", "energy_above_hull_meV_per_atom": 102, "magnetic_order": "ferrimagnetic"}, "run_times": {"this_property": ["Our DFT code, r²SCAN single point with Bader charges (4 atoms, 16×16×16 k-mesh, spin-polarised): 92 s on 4 vCPUs (Intel Xeon)."]}}